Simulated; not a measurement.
{"formula": "TaNbO2N2", "space_group": "C2/m", "property": "band gap", "method": {"name": "HSE06, without phonons or spin–orbit coupling, but for the values that name the coupling", "program": "dft", "known_error": "In our tests on 25 oxides of early transition metals to which it gave 2 to 4 eV, HSE06 missed the measured gap, mostly an edge of absorption, by 0.4 eV on average, and was usually too wide."}, "notes": ["HSE06's band edges were sought on its k-mesh, at points where the ground state's bands lie at or near their edges, and where its own levels pointed to a narrower gap. So a place that symmetry doesn't fix is usually taken from those bands, and is only rough.", "The change that spin–orbit coupling makes to the gap is from HSE06 made self-consistent with it.", "Coordinates of k are in the reciprocal axes of the conventional cell."], "values": {"band_gap_eV": 3.05, "gap_type": "indirect", "valence_top_at": "zone-boundary point k = (1, 0, 0)", "conduction_bottom_at": "near k = (0.21, 0, 0.21)", "least_direct_gap_eV": 3.13, "least_direct_gap_at": "zone-boundary point k = (1, 0, 0)", "band_gap_with_spin_orbit_eV": 3.05, "least_direct_gap_with_spin_orbit_eV": 3.13}, "structure": {"cell": {"a": 13.086, "b": 3.855, "c": 6.746, "beta": 107.77}, "sites": [["Ta", "4i", 0.1046, 0, 0.211], ["Nb", "4i", 0.1857, 0, 0.8065], ["O", "4i", 0.1411, 0, 0.5068], ["O", "4i", 0.3681, 0, 0.7905], ["N", "4i", 0.0539, 0, 0.8625], ["N", "4i", 0.2575, 0, 0.148]], "relaxed_in": "r²SCAN", "starting_structure": "a calculated one, made by putting other elements into a structure from the Materials Project or the Crystallography Open Database and relaxing it with the learned potential PET-OMat"}, "ground_state": {"method": "r²SCAN", "program": "dft", "energy_above_hull_meV_per_atom": 41, "band_gap_eV": 2.33, "band_gap_with_spin_orbit_eV": 2.33, "magnetic_order": "none"}, "run_times": {"this_property": ["HSE06 single point with band energies, 2 runs (12 atoms): 11 s (30 k-points, bands at 3 k-points) and 20 s (72 k-points, bands at 6 k-points) on 16 vCPUs (AMD EPYC).", "HSE06+SOC single point with band energies (12 atoms, 30 k-points, bands at 3 k-points): 70 s on 16 vCPUs (AMD EPYC).", "Together these used 27 vCPU-minutes."]}}